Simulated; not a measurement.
{"formula": "Ti6O11", "space_group": "P-1", "property": "surface energy and band edges", "of": {"face": "(0 1 -1)", "termination": "O, with Ti at 0.20 Å beneath it as cut"}, "method": {"name": "r²SCAN+U (U = 1.4 eV on Ti) on a slab", "program": "dft"}, "notes": ["The cut parts a slightly buckled plane of atoms, and a face that ends in the whole plane can have very different values.", "The cut breaks 18.8 Ti–O (1.94 to 2.19 Å) bonds per nm², for the two new faces together.", "In the slab, the orbitals that have a U started from the crystal's own filling. The free atoms were slightly shaken. The outer ions' other fillings weren't searched, and one may lie lower.", "The slab is bare and stoichiometric. A learned potential (PET-OMat) chose its cut and starting positions, from which r²SCAN+U relaxed it.", "The remaining notes are on the crystal's structure and ground state.", "r²SCAN+U can choose the wrong magnetic order, or give one to a crystal that really has none.", "A U can give moments to a compound with one d electron that really has none, as it does the metal SrVO₃, and VO₂, whose ions really pair."], "caution": "Some of these results are doubtful; see the notes after them.", "values": {"surface_energy_J_per_m2": null, "ionisation_energy_eV": null, "electron_affinity_eV": null}, "structure": {"cell": {"a": 5.601, "b": 7.152, "c": 9.72, "alpha": 89.73, "beta": 79.42, "gamma": 71.28}, "sites": [["Ti", "2i", 0.1783, 0.3033, 0.0685], ["Ti", "2i", 0.1863, 0.8009, 0.0638], ["Ti", "2i", 0.2269, 0.366, 0.4175], ["Ti", "2i", 0.2213, 0.8651, 0.4183], ["Ti", "2i", 0.3094, 0.4318, 0.7593], ["Ti", "2i", 0.3163, 0.9357, 0.7552], ["O", "2i", 0.0038, 0.6035, 0.1074], ["O", "2i", 0.052, 0.9269, 0.2433], ["O", "2i", 0.1022, 0.1465, 0.4729], ["O", "2i", 0.1218, 0.484, 0.6128], ["O", "2i", 0.1907, 0.6999, 0.856], ["O", "2i", 0.2156, 0.0331, 0.9645], ["O", "2i", 0.3486, 0.2356, 0.2197], ["O", "2i", 0.369, 0.5773, 0.3467], ["O", "2i", 0.4014, 0.8032, 0.5775], ["O", "2i", 0.4337, 0.1445, 0.7043], ["O", "2i", 0.4814, 0.328, 0.9302]], "relaxed_in": "r²SCAN+U (U = 1.4 eV on Ti)", "starting_structure": "a measured one from the Crystallography Open Database", "slab": {"atoms": 136, "thickness_A": 11.3, "surface_cell": {"a": 5.6, "b": 22.91, "gamma": 96.4}}}, "ground_state": {"method": "r²SCAN+U", "program": "dft", "energy_above_hull_meV_per_atom": 4, "magnetic_order": "antiferromagnetic", "kind_of_order_is_decided_in_this_method": false}, "notes_on_the_results": {"notes": ["The slab, or the cell that it's set against, may not have kept the crystal's state of spins and orbitals. So its figures are unreliable, and none is given as a value.", "The remaining notes are on the crystal's structure and ground state.", "The magnetic order is undecided, since the lowest states are too close to rank with confidence."], "on_the_method": {"known_error": "None applies, since it gives no value."}}, "run_times": {"this_property": ["The learned potential PET-OMat, first guess at the structure, which DFT may not use (68 atoms): 11 s on 4 vCPUs (AMD EPYC).", "The learned potential PET-OMat, screening and relaxations of candidate slabs, 6 runs: from 9 s (at most 96 atoms) to 5.6 min (at most 200 atoms, 4 faces) on 16 vCPUs (AMD EPYC), summing to 16 min.", "r²SCAN+U relaxation in a fixed cell, 5 runs (spin-polarised): from 12 min (68 atoms, 60 k-points, 12 steps) to 40 min (136 atoms, 8 k-points, cell with vacuum, 15 steps) on 16 vCPUs (AMD EPYC), summing to 1.7 h.", "r²SCAN+U relaxation in a fixed cell, 2 runs (spin-polarised, cell with vacuum): 17 min (204 atoms, 8 k-points, 8 steps) and 17 min (136 atoms, 4 k-points, 28 steps) on 32 vCPUs (AMD EPYC).", "r²SCAN+U single point, 8 runs (spin-polarised): from 57 s (68 atoms, 50 k-points) to 11 min (204 atoms, 10 k-points, cell with vacuum) on 16 vCPUs, summing to 35 min.", "r²SCAN+U single point with band energies, 3 runs (spin-polarised): from 18 s (68 atoms, 12 k-points, bands at 1 k-point) to 21 min (204 atoms, 10 k-points, bands at 14 k-points, cell with vacuum) on 16 vCPUs (AMD EPYC), summing to 22 min.", "HSE06 single point with band energies (68 atoms, 9 k-points, bands at 5 k-points, spin-polarised): 2.1 min on 32 vCPUs (AMD EPYC).", "HSE06 single point, with its SCF unconverged (136 atoms, 3 k-points, spin-polarised, cell with vacuum): 49 min on 32 vCPUs (Intel Xeon).", "HSE06 single point (136 atoms, 3 k-points, spin-polarised, cell with vacuum): 4.1 h on 32 vCPUs (Intel Xeon).", "Together these used 223 vCPU-hours.", "These runs were for 3 cuts of its faces together."]}}